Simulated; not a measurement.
{"fragment": "Al(CH3)3Br", "formula": "AlC3H9Br", "face": "Al₃Ta(110)", "about": "Part of a network of reactions for the thermal atomic layer deposition of Al3Ta on itself. The slab was cut from the crystal at rev-vdW-DF2's lattice (a = 3.846, c = 8.550 Å), and is 8.1 Å thick, with its lowest 57% of atoms held and Al outermost. In rev-vdW-DF2 it had the lowest surface energy of 23 endings of 9 low-index faces that aren't polar, each in its smallest cell, at chemical potentials midway between those of the film's equilibria with its two neighbouring solids. In rev-vdW-DF2's tests of this slab with Cl, CO and an adatom, a finer k-mesh than the energies' moved an energy of adsorption by up to 0.01 eV (0.7%), a wider cell (where the site was the same) by 0.01 eV (0.6%), and more held layers by 0.04 eV (2.3%), where the percentages are of those energies' mean size.", "method": "Plane-wave PAW DFT. rev-vdW-DF2 made the structures and vibrations, from starts that learned potentials proposed, and r²SCAN+rVV10, optB88-vdW and RPBE are single points on those structures. optB88-vdW is close kin to rev-vdW-DF2, so their agreement shows little, and RPBE has no dispersion, so it binds large fragments too weakly. A star marks what is adsorbed. Each fragment is alone in its cell on a clean face, where a film that grows is crowded and rough. Energies are electronic, with no zero-point energy unless they say so. The slab is Al66Ta18, with its lowest 48 atoms held, in a cell of 1.40 nm² by 27.5 Å, with a dipole correction. Its k-mesh is 2×2 shifted for structures and 3×3 for energies, which are extrapolated from a Gaussian smearing of 0.2 eV. Each energy had a search for lower electronic states. rev-vdW-DF2's also tested for a magnet, and the other methods have spin only where it found one. Free molecules and solids were relaxed in rev-vdW-DF2 too, in cells and meshes of their own, and each method has one cutoff for them and the slab. Atoms count as bonded within 1.22 times the sum of their covalent radii plus 0.1 Å, and hollows of different stacking aren't told apart. Wavenumbers are with the slab held still, so by the reduced mass the stretch of a bond to one of its atoms is too low, by up to about half where that atom is much the lighter.", "search": "The learned potential PET-MAD relaxed 64 starts, which were made by docking it at random sites. It then tried 32 changes to the lowest. Another learned potential relaxed 96 more starts. DFT relaxed 5 of the proposed structures.", "known_errors": ["Against 9 binding energies of H, O and small molecules on Ru, Rh and Ir, derived from measurements, the mean absolute error was 0.33 eV (29% of the mean size) in rev-vdW-DF2, 0.49 (43%) in r²SCAN+rVV10, 0.33 (29%) in optB88-vdW and 0.29 (25%) in RPBE. In rev-vdW-DF2, all of them were too strong. RPBE's error is mostly that of NH₃ and two alkanes, which it binds too weakly or not at all. In rev-vdW-DF2, 7 differences between them of over 0.2 eV (0.61 on average) were 25% off, and 100% had the right sign. So rev-vdW-DF2 missed our pass mark (0.2 eV and 25%, with differences under 50% off and 85% right in sign). Trends between faces are barely tested. No measured case had a halogen, a precursor or a large ligand, or was on Mo or a compound.", "In all 26 whole reactions that were checked against tabulated enthalpies (of metal halides, carbonyls and RuO₄), all four methods put the way from the gaseous precursor to the film too far uphill, by a mean 1.6 to 1.9 eV a molecule (47% to 57% of the mean size). Their spread doesn't show this error, and how it's shared among the steps is unknown.", "A random 75 early fragments were searched again, about three times as hard and from another seed. In rev-vdW-DF2 that found a state over 0.1 eV lower (3% of a mean formation energy) in 6 of them, by at most 0.8 eV. The larger ones among them had had about 50 to 65 starts on PET-MAD, where later ones have 112."], "first_starts_that_became_something_else_on_PET-MAD": {"Al(CH3)3* + Br*": 14, "Al(CH3)2Br* + CH3*": 12, "Al(CH3)2* + CH3* + Br*": 1, "Al(CH3)Br* + 2 CH3*": 1}, "formation_energy_eV": {"reaction": "Al(solid) + HBr(g) + 3 CH4(g) → Al(CH3)3Br* + 2 H2(g)", "rev-vdW-DF2": -0.45, "r²SCAN+rVV10": -0.37, "optB88-vdW": -0.8, "RPBE": 0.61, "range": "1.41 eV, 253% of their mean size (0.43 eV without RPBE)", "signs": "differ, but only by RPBE's"}, "in_rev-vdW-DF2": {"bonded": "Br to 1 Al", "bonds_to_the_slab_Å": {"Br2–Al(s)": [2.5]}, "own_bonds_Å": {"Al1–Br2": 2.64, "Al1–C3": 1.98, "Al1–C7": 1.97, "Al1–C11": 2.03}, "bader_charge_e": -0.86, "bader_charges_e": {"Al1": 2.27, "Br2": -0.81, "C3": -0.7, "C7": -0.7, "C11": -0.68}, "work_function_eV": {"clean": 4.01, "with_it": 4.62}, "largest_move_of_a_slab_atom_Å": 0.17, "poses_and_their_eV_above_it_on_the_structures_mesh": [["Br to 1 Al", 0.0], ["Br to 1 Al", 0.04], ["Br to 1 Al; C to 1 Al", 0.07]], "structure_Å": "Al1 0.00 0.00 3.80; Br2 1.04 -2.15 2.67; C3 -1.92 -0.18 3.35; H4 -2.51 0.63 3.81; H5 -2.34 -1.13 3.72; H6 -2.10 -0.13 2.26; C7 0.65 -0.27 5.63; H8 0.24 -1.20 6.08; H9 0.34 0.56 6.28; H10 1.75 -0.34 5.69; C11 0.95 1.43 2.72; H12 1.24 0.85 1.82; H13 1.84 1.88 3.17; H14 0.22 2.22 2.47; Al(s) 0.92 -2.08 0.17"}, "run_times": ["a search for a fragment's poses with the learned potential PET-MAD (98 atoms): 306 s on 16 vCPUs (AMD EPYC).", "relaxations with a learned potential, and not DFT (98 atoms): 21 s on one shared H100.", "rev-vdW-DF2 relaxation of a slab, 6 runs (84 to 98 atoms): 35 to 549 s each on 16 vCPUs (AMD EPYC, Intel Xeon).", "rev-vdW-DF2 single point on a slab, with a search for lower electronic states, 3 runs (84 to 98 atoms): 17 to 672 s each on 16 vCPUs (AMD EPYC, Intel Xeon).", "r²SCAN+rVV10 single point on a slab, with a search for lower electronic states, 2 runs (84 to 98 atoms): 101 to 394 s each on 16 vCPUs (AMD EPYC, Intel Xeon).", "optB88-vdW single point on a slab, with a search for lower electronic states, 2 runs (84 to 98 atoms): 38 to 135 s each on 16 vCPUs (AMD EPYC, Intel Xeon).", "RPBE single point on a slab, with a search for lower electronic states, 2 runs (84 to 98 atoms): 43 to 66 s each on 16 vCPUs (AMD EPYC, Intel Xeon).", "rev-vdW-DF2 force constants of an adsorbate by finite differences in the DFT code, 3 runs (98 atoms): 496 to 665 s each on 16 vCPUs (AMD EPYC)."]}